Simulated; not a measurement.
{"formula": "Y2Ag3ScTe6", "space_group": "C2/m", "property": "phonon spectrum", "method": {"name": "harmonic phonons by finite displacements in r²SCAN+rVV10", "program": "Our DFT code for the forces and phonopy 4.13 for the interpolation, with our own scripts for the force constants and sums", "known_error": "In our tests of r²SCAN, 11 of 136 crystals with a measured structure had an imaginary mode, and in 7 crystals whose lowest mode was at 20i to 73i cm⁻¹, VASP's lay within 9 cm⁻¹ of it."}, "notes": ["The force constants are from frozen waves at 6 distinct wavevectors, on a superlattice that is at least 8 Å across.", "The LO–TO splitting is from Born charges and ε∞ found by perturbation theory in our DFT code with r²SCAN.", "The optical frequencies at Γ are without the shift of the longitudinal modes.", "The zone's boundary is listed only where a wave doubles the cell.", "The dispersion's lines are in the reciprocal axes of the conventional cell, and run from Γ up to the wave that doubles the primitive cell. A point with * is interpolated, which is least sure for the lowest branches, and can make a real mode imaginary. At ζ = 0 the longitudinal modes have their shift for that direction. On a superlattice under 10 Å across, a low mode with * can be off by half or more, as one was in our test of HfVGe.", "A negative frequency is an imaginary one.", "Wavevectors q are in the reciprocal axes of the conventional cell.", "The values leave out spin–orbit coupling.", "The remaining notes are on the crystal's structure and ground state.", "r²SCAN+rVV10 puts Cu's and Ag's filled d levels too high, so such a compound's gap is typically 0.6 to 1.1 eV too narrow, and can close.", "With spin–orbit coupling a gap in r²SCAN+rVV10 is usually too narrow, so it needn't be nearer the real one than the gap without."], "caution": "Some of these results are doubtful; see the notes after them.", "values": {"has_imaginary_modes": true, "most_imaginary_frequency_cm-1": -17, "most_imaginary_at": "q = (1/2, 1/2, 0)", "highest_frequency_cm-1": 221, "optical_frequencies_at_gamma_cm-1": [23, 24, 30, 33, 35, 50, 55, 56, 61, 63, 69, 70, 75, 80, 83, 95, 97, 98, 99, 114, 118, 123, 128, 128, 128, 131, 132, 143, 144, 153, 168, 194, 206], "highest_longitudinal_frequency_at_gamma_cm-1": 221, "frequencies_at_zone_boundary_cm-1": {"q = (1/2, 1/2, 0)": [-17, -16, 16, 33, 37, 39, 45, 53, 54, 60, 64, 70, 73, 76, 83, 86, 87, 93, 94, 97, 102, 106, 111, 112, 123, 125, 131, 134, 143, 147, 148, 149, 162, 171, 198, 207], "q = (1, 0, 1/2)": [8, 17, 28, 34, 36, 37, 40, 49, 50, 50, 58, 59, 60, 62, 68, 81, 88, 90, 96, 98, 104, 106, 108, 112, 114, 120, 124, 125, 127, 132, 143, 144, 157, 179, 210, 220], "q = (1, 0, 0)": [21, 22, 23, 25, 25, 31, 32, 43, 45, 52, 57, 63, 65, 66, 72, 73, 76, 83, 90, 97, 99, 102, 108, 111, 122, 124, 128, 128, 132, 144, 146, 158, 167, 168, 205, 214], "q = (0, 0, 1/2)": [22, 25, 28, 29, 32, 36, 45, 46, 49, 49, 55, 62, 63, 63, 66, 78, 80, 88, 90, 101, 103, 106, 107, 109, 115, 124, 125, 128, 131, 143, 145, 149, 168, 182, 193, 215], "q = (1/2, 1/2, 1/2)": [26, 27, 32, 34, 35, 44, 47, 52, 58, 60, 63, 65, 69, 76, 78, 81, 82, 98, 100, 101, 105, 108, 116, 119, 126, 127, 129, 131, 143, 148, 148, 152, 156, 161, 193, 194]}, "dispersion_cm-1": {"(ζ, 0, 0)": {"ζ = 0": [0, 0, 0, 23, 24, 30, 35, 35, 50, 55, 56, 63, 64, 69, 70, 75, 80, 83, 95, 97, 98, 99, 114, 118, 123, 128, 128, 128, 132, 143, 144, 153, 157, 168, 203, 216], "ζ = 1/2*": [14, 15, 22, 24, 26, 29, 34, 38, 45, 52, 56, 63, 65, 66, 72, 77, 78, 83, 92, 97, 99, 103, 106, 115, 123, 126, 127, 128, 131, 144, 145, 157, 161, 167, 205, 214], "ζ = 1": [21, 22, 23, 25, 25, 31, 32, 43, 45, 52, 57, 63, 65, 66, 72, 73, 76, 83, 90, 97, 99, 102, 108, 111, 122, 124, 128, 128, 132, 144, 146, 158, 167, 168, 205, 214]}, "(0, ζ, 0)": {"ζ = 0": [0, 0, 0, 23, 26, 30, 33, 35, 50, 55, 59, 61, 63, 69, 70, 75, 80, 83, 95, 97, 98, 99, 114, 118, 123, 128, 128, 131, 132, 136, 143, 153, 168, 193, 194, 206], "ζ = 1/2*": [-17, -16, 16, 34, 37, 40, 44, 51, 54, 59, 62, 71, 72, 79, 84, 86, 87, 92, 96, 96, 101, 106, 112, 113, 123, 126, 130, 136, 140, 147, 148, 150, 162, 171, 199, 206], "ζ = 1": [21, 22, 23, 25, 25, 31, 32, 43, 45, 52, 57, 63, 65, 66, 72, 73, 76, 83, 90, 97, 99, 102, 108, 111, 122, 124, 128, 128, 132, 144, 146, 158, 167, 168, 205, 214]}, "(0, 0, ζ)": {"ζ = 0": [0, 0, 0, 23, 24, 30, 34, 35, 50, 55, 57, 63, 65, 69, 70, 75, 80, 83, 95, 97, 98, 99, 114, 118, 123, 128, 128, 128, 132, 143, 144, 145, 168, 169, 194, 216], "ζ = 1/4*": [14, 17, 24, 27, 33, 34, 35, 39, 50, 52, 57, 61, 62, 66, 67, 76, 80, 86, 93, 101, 101, 102, 109, 114, 120, 125, 126, 128, 131, 143, 144, 148, 167, 176, 194, 216], "ζ = 1/2": [22, 25, 28, 29, 32, 36, 45, 46, 49, 49, 55, 62, 63, 63, 66, 78, 80, 88, 90, 101, 103, 106, 107, 109, 115, 124, 125, 128, 131, 143, 145, 149, 168, 182, 193, 215]}}, "density_of_states": {"bin_width_cm-1": 20, "percent_of_modes": [2, 15, 13, 13, 13, 14, 11, 9, 4, 4, 2], "percent_imaginary": 0.4}, "mean_frequency_cm-1": null, "zero_point_energy_meV_per_atom": null, "vibrational_entropy_J_per_K_mol_atoms": null, "isochoric_heat_capacity_J_per_K_mol_atoms": null}, "structure": {"cell": {"a": 18.908, "b": 4.291, "c": 8.459, "beta": 102.52}, "sites": [["Ag", "2a", 0, 0, 0], ["Ag", "4i", 0.3103, 0, 0.6953], ["Y", "4i", 0.3303, 0, 0.1885], ["Sc", "2c", 0, 0, 0.5], ["Te", "4i", 0.159, 0, 0.5479], ["Te", "4i", 0.1625, 0, 0.0707], ["Te", "4i", 0.4966, 0, 0.2573]], "relaxed_in": "r²SCAN+rVV10", "starting_structure": "a calculated one from the Alexandria database"}, "ground_state": {"method": "r²SCAN+rVV10", "program": "our DFT code", "energy_above_hull_meV_per_atom": 64, "magnetic_order": "none"}, "notes_on_the_results": {"notes": ["There are imaginary modes at 1 of the 6 wavevectors that were calculated. The lowest calculated mode is 17i cm⁻¹ at q = (1/2, 1/2, 0). It has 60% of its kinetic energy on Ag, 24% on Te and 15% on Y. Ag moves furthest. So the crystal would probably distort at 0 K, unless zero-point motion prevents it. Heat can make such a structure stable, which harmonic phonons can't show.", "The sums over the modes don't count as values, since they need every mode to be real. With every imaginary mode, which is 0.4% of all, taken as a real one of the same size, the sums over the zone give a mean frequency of 95 cm⁻¹, a zero-point energy of 17.6 meV per atom, and at 298 K an entropy of 48.8 and a heat capacity of 24.4 J/(K·mol of atoms)."]}, "run_times": {"this_property": ["Our DFT code, r²SCAN+rVV10 single point, 109 runs: from 23 s (12 atoms, 192 k-points) to 3.4 min (24 atoms, 96 k-points) on 16 vCPUs (Intel Xeon), summing to 2.5 h.", "Our DFT code, r²SCAN DFPT permittivity and Born charges with their ground state (12 atoms, 80 k-points, further k-points of its own for the field's response): 1.8 min on 16 vCPUs (Intel Xeon).", "phonopy, phonon spectrum and thermal properties from given force constants (12 atoms): 5 s on 4 vCPUs (AMD EPYC).", "phonopy, phonon density of states from given force constants (12 atoms): 3 s on 4 vCPUs (AMD EPYC).", "phonopy, phonon dispersion from given force constants (12 atoms): 2 s on 4 vCPUs (AMD EPYC).", "Together these used 41 vCPU-hours."]}}